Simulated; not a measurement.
{"formula": "Sr3Ag4Sb4", "space_group": "Immm", "property": "Mössbauer parameters", "of": {"nucleus": "121Sb"}, "method": {"name": "r²SCAN+rVV10", "program": "dft", "known_error": "In our tests its isomer shifts missed 16 measured ones by 0.5 mm/s on average, and its quadrupole couplings missed 83 measured ones of various elements, three of them Sb's, by 10% in the median."}, "notes": ["The parameters are for atoms at rest. Velocities are for the γ ray of 37.13 keV. The coupling is eQVzz, for the ground level's tabulated quadrupole moment Q of −543 mb (Stone, IAEA, INDC(NDS)-0833, 2021). A site's number counts its element's sites in the structure's order.", "The isomer shift is against InSb, from the density at the nucleus by a straight line that is fitted to the measured shifts of 16 sites. In our tests that line put InSb itself at +0.47 mm/s, and not at zero. How well it ranks similar crystals hasn't been tested.", "Spin–orbit coupling is left out, which can move the gradients at and beside Sb. In our tests it moved some heavy elements' by next to nothing, and Bi's in Bi₂Se₃ by over half."], "structure": {"cell": {"a": 4.844, "b": 7.464, "c": 15.777}, "sites": [["Sr", "2a", 0, 0, 0], ["Sr", "4j", 0.5, 0, 0.369], ["Ag", "8l", 0, 0.3086, 0.3303], ["Sb", "4h", 0, 0.1941, 0.5], ["Sb", "4i", 0, 0, 0.2171]], "relaxed_in": "r²SCAN+rVV10", "starting_structure": "a calculated one, made by putting other elements into a structure from the Materials Project or the Crystallography Open Database and relaxing it with the learned potential PET-OMat"}, "values": {"sites": {"Sb1": {"isomer_shift_mm_per_s": 0.8, "quadrupole_coupling_mm_per_s": -14.66, "Vzz_1e21_V_per_m2": 33.4, "asymmetry": 0.69, "Vzz_axis": "along b (towards a neighbouring Sb)"}, "Sb2": {"isomer_shift_mm_per_s": 0.96, "quadrupole_coupling_mm_per_s": 7.52, "Vzz_1e21_V_per_m2": -17.2, "asymmetry": 0.1, "Vzz_axis": "along c"}}, "mean_isomer_shift_mm_per_s": 0.88}, "ground_state": {"method": "r²SCAN+rVV10", "program": "dft", "energy_above_hull_meV_per_atom": 7, "magnetic_order": "none"}, "notes_on_the_results": {"notes": ["By Löwdin's projections, Sb1's valence shell holds 1.52 s and 3.80 p electrons, of which the p orbital along the axis of Vzz holds 1.01 electrons, and the two across it 1.40 each on average; Sb2's valence shell holds 1.59 s and 4.05 p electrons, of which the p orbital along the axis of Vzz holds 1.42 electrons, and the two across it 1.31 each on average. These counts move charge from anions to cations, so they compare only between sites with like neighbours, and to about 0.03 electron. In our tests such counts followed large changes of a gradient, but not always those of about 10%. In a few test crystals an s electron was worth about −19 mm/s of shift, and a p electron +1."]}, "run_times": {"this_property": ["r²SCAN+rVV10 single point with electric field gradients, 2 runs (11 atoms): 15 s (320 k-points) and 23 s (648 k-points) on 16 vCPUs (AMD EPYC).", "r²SCAN+rVV10 single point (11 atoms, 320 k-points): 16 s on 16 vCPUs (AMD EPYC).", "Together these used 14 vCPU-minutes."]}}